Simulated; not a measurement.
{"formula": "LaMnFeSi2", "space_group": "I-4m2", "property": "orbital make-up of the electronic states", "method": {"name": "r²SCAN, with Löwdin's projections of the states", "program": "our DFT code", "known_error": "In our tests on 61 crystals, our DFT code and VASP agreed within 0.05 eV on a centre and 1 point on a share nine times in ten, but another choice of orbitals often changes a share by 10 to 60% of itself, and typically moves a centre by 0.1 eV, or by 0.3 for an early metal's d and 0.7 for a metal's p."}, "notes": ["Our DFT code projects the states on free atoms' orbitals, made orthogonal by Löwdin's method, and our own script averages over energy, so counts and shares are approximate.", "A shell's centre is the mean energy of the middle 80% of its filled states, over all its element's atoms, and its marks are the means around their 10% and 90% points. Its count includes its share of the bonds, so a formally empty shell has one too.", "Energies are from the Fermi level, and states are counted down to −12 eV, or −17 for La 5d and Si 3p. A shell may have gaps between its marks, so its centre is a mean and needn't be a level. Weight in a distant band can pull a mark far out, and the centre too.", "Densities of states are of both spins, and are converged to about 5%, except beside narrow peaks and in dips. Those at the Fermi level are averaged over about 0.1 eV, so beside a steep edge they take in its tail.", "The rest of the states lies in shells that aren't named, such as most elements' outer s, or in no orbital, as between the atoms. Most metals' empty p shells aren't projected on, so their neighbours' counts and shares take in part of that weight.", "The d shell of La is wide enough to take in part of the neighbours' states, so its weight in the filled states and at the Fermi level can be too high.", "The f shell of La is empty in the free atom, so its count is mixed in from other states, and its weight in the filled states and at the Fermi level depends much on the projection.", "The remaining notes are on the crystal's structure and ground state.", "r²SCAN puts the magnetic metals Cr, Fe and Co too low in energy beside many of their compounds, so one that has been made can seem unstable, most of all where that element is among its competing phases.", "r²SCAN can give a metal moments that are too large, or that the real one lacks, and can choose the wrong order."], "caution": "The crystal's structure or ground state is in some doubt; see the notes after the results.", "values": {"filled_shells": {"La 5d": {"electrons_per_atom": 2.4, "centre_eV": -2.7, "lower_mark_eV": -7.9, "upper_mark_eV": -0.5}, "La 4f": {"electrons_per_atom": 0.2, "centre_eV": -1.91, "lower_mark_eV": -5.3, "upper_mark_eV": -0.4}, "Mn 3d": {"electrons_per_atom": 5.7, "centre_eV": -2.77, "lower_mark_eV": -4.2, "upper_mark_eV": -0.9}, "Fe 3d": {"electrons_per_atom": 6.7, "centre_eV": -2.59, "lower_mark_eV": -4.1, "upper_mark_eV": -0.6}, "Si 3p": {"electrons_per_atom": 3.2, "centre_eV": -3.01, "lower_mark_eV": -6.2, "upper_mark_eV": -1.0}}, "states_at_the_fermi_level_per_eV_per_atom": 0.2, "mean_states_per_eV_per_atom_in_ranges_from_the_fermi_level": {"−1.5 to 0 eV": 0.69, "−0.3 to 0 eV": 0.36, "0 to 0.3 eV": 0.3, "0 to 1.5 eV": 0.71}, "shares_at_the_fermi_level_percent": {"Fe 3d": 30, "Mn 3d": 21, "La 5d": 18, "Si 3p": 17, "La 4f": 3, "the rest": 10}, "states_at_the_fermi_level_per_eV_per_atom_of_its_element": {"La 5d": 0.19, "La 4f": 0.032, "Mn 3d": 0.21, "Fe 3d": 0.31, "Si 3p": 0.083}}, "structure": {"cell": {"a": 4.101, "c": 10.52}, "sites": [["La", "2a", 0, 0, 0], ["Mn", "2c", 0, 0.5, 0.25], ["Fe", "2d", 0, 0.5, 0.75], ["Si", "4e", 0, 0, 0.3786]], "relaxed_in": "r²SCAN", "starting_structure": "a calculated one from the Materials Project"}, "ground_state": {"method": "r²SCAN", "program": "our DFT code", "energy_above_hull_meV_per_atom": 24, "magnetic_order": "antiferromagnetic"}, "notes_on_the_results": {"notes": ["Within 1.5 eV of the Fermi level the density of states, per eV and atom and averaged over about 0.1 eV, is highest (1.07) at −0.55 eV. It stays above half of that from −1.23 to −0.23 eV. Within 1.5 eV of the Fermi level it is lowest (0.19) at +0.05 eV.", "The remaining notes are on the crystal's structure and ground state.", "In its magnetic order, a distortion strains the crystal by up to 0.9% and shifts atoms by up to 0.05 Å, which is averaged out in the structure that is given."]}, "run_times": {"this_property": ["Our DFT code, r²SCAN single point with density of states (10 atoms, 405 k-points, 2,601-point k-mesh for the density of states, spin-polarised): 99 s on 16 vCPUs (AMD EPYC)."]}}